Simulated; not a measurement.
{"series": "An insertion into one of a surface atom's bonds (the etchant: CF₂; the atom's end groups: Cl; the atom's bonds to the solid: 3; the kind of bond: one to the solid)", "what_changes": "the surface and its site, and where an atom has unlike bonds the one that breaks", "about": "These values are gathered from the members' own records, and the series may have further members that aren't given here. A pair of members is compared in the methods that have both. The methods disagree on it if two put it in opposite orders, each by more than any stated margin, and it's otherwise too close to tell if one is within that margin. Signs are counted likewise. A percentage is null where the mean size is within the margin. Agreement between methods doesn't show that they're right.", "quantities": [{"quantity": "the adsorption energy, in eV", "methods_and_checks": ["Plane-wave PAW DFT on slabs in VASP 6.6.1, with no zero-point terms. A learned potential proposed the structures, r²SCAN+rVV10 converged them, and any other method is a single point on those. Where 17 saddles from the same search were set against experiments, mostly for small molecules on silicon and metals, r²SCAN+rVV10's energy from the gas was off by 0.38 eV on average (70% of their mean size), and too low in 16. Against seven measured activation energies of eliminations from silanes, halodisilanes and germanes in the gas, r²SCAN+rVV10 with zero-point terms was off by 0.18 eV on average (8%), and missed our mark on the changes between like reactions (0.28 eV off, or about 100% of their mean size). On those molecules ωB97M-V (7%) and CCSD(T) (5%) met our marks. These checks, and any counts of repeated searches, are from calculations in our DFT code, another code. The quickest 26 of 28 steps that were searched afresh in both codes had the same sort of outcome, though in one a search found only a part of the path. Their r²SCAN+rVV10 barriers and other energies differed by a mean 0.018 eV (under 2%), and by at most 0.05 eV but for two reaction energies (0.13 and 0.28 eV), whose searches probably found different products. The other 2 weren't compared. RPBE has no dispersion term, so can put a state that dispersion binds, as it does a large adsorbed molecule, far too high. The methods' agreement is therefore also counted without it."], "members": [{"member": "Si(100)-(2×1), with one Cl on each dimer atom; site 1; (*Si)₂(*SiCl)SiCl; bond to *Si (a back bond)", "r²SCAN+rVV10": -0.11, "HSE06-D3(BJ)": -0.1, "rev-vdW-DF2": -0.1, "RPBE": 0.06}, {"member": "Si(100)-(2×1), with one Cl on each dimer atom; site 1; (*Si)₂(*SiCl)SiCl; bond to *SiCl (a dimer bond)", "r²SCAN+rVV10": -0.13, "HSE06-D3(BJ)": -0.1, "rev-vdW-DF2": -0.11, "RPBE": 0.08}], "agreement": {"margin": 0.03, "all methods but RPBE": {"on_each_member's_sign": {"agree": 2, "disagree": 0}, "on_each_pair's_order": {"agree": 0, "disagree": 0, "too_close_to_tell": 1}}, "all methods": {"on_each_member's_sign": {"agree": 0, "disagree": 2}, "on_each_pair's_order": {"agree": 0, "disagree": 0, "too_close_to_tell": 1}}, "HSE06-D3(BJ) against r²SCAN+rVV10": {"on_each_member's_sign": {"agree": 2, "disagree": 0}, "on_each_pair's_order": {"agree": 0, "disagree": 0, "too_close_to_tell": 1}, "mean_difference": 0.02, "mean_absolute_difference_as_percent_of_the_mean_size": 16.7, "mean_absolute_difference_in_changes_between_members_as_percent_of_their_mean_size": null}, "rev-vdW-DF2 against r²SCAN+rVV10": {"on_each_member's_sign": {"agree": 2, "disagree": 0}, "on_each_pair's_order": {"agree": 0, "disagree": 0, "too_close_to_tell": 1}, "mean_difference": 0.015, "mean_absolute_difference_as_percent_of_the_mean_size": 12.5, "mean_absolute_difference_in_changes_between_members_as_percent_of_their_mean_size": null}, "RPBE against r²SCAN+rVV10": {"on_each_member's_sign": {"agree": 0, "disagree": 2}, "on_each_pair's_order": {"agree": 0, "disagree": 0, "too_close_to_tell": 1}, "mean_difference": 0.19, "mean_absolute_difference_as_percent_of_the_mean_size": 158.3, "mean_absolute_difference_in_changes_between_members_as_percent_of_their_mean_size": null}}}, {"quantity": "the reaction energy, in eV", "methods_and_checks": ["Plane-wave PAW DFT on slabs in VASP 6.6.1, with no zero-point terms. A learned potential proposed the structures, r²SCAN+rVV10 converged them, and any other method is a single point on those. Where 17 saddles from the same search were set against experiments, mostly for small molecules on silicon and metals, r²SCAN+rVV10's energy from the gas was off by 0.38 eV on average (70% of their mean size), and too low in 16. Against seven measured activation energies of eliminations from silanes, halodisilanes and germanes in the gas, r²SCAN+rVV10 with zero-point terms was off by 0.18 eV on average (8%), and missed our mark on the changes between like reactions (0.28 eV off, or about 100% of their mean size). On those molecules ωB97M-V (7%) and CCSD(T) (5%) met our marks. These checks, and any counts of repeated searches, are from calculations in our DFT code, another code. The quickest 26 of 28 steps that were searched afresh in both codes had the same sort of outcome, though in one a search found only a part of the path. Their r²SCAN+rVV10 barriers and other energies differed by a mean 0.018 eV (under 2%), and by at most 0.05 eV but for two reaction energies (0.13 and 0.28 eV), whose searches probably found different products. The other 2 weren't compared. RPBE has no dispersion term, so can put a state that dispersion binds, as it does a large adsorbed molecule, far too high. The methods' agreement is therefore also counted without it."], "members": [{"member": "Si(100)-(2×1), with one Cl on each dimer atom; site 1; (*Si)₂(*SiCl)SiCl; bond to *Si (a back bond)", "r²SCAN+rVV10": -1.5, "HSE06-D3(BJ)": -1.32, "rev-vdW-DF2": -1.35, "RPBE": -0.33}, {"member": "Si(100)-(2×1), with one Cl on each dimer atom; site 1; (*Si)₂(*SiCl)SiCl; bond to *SiCl (a dimer bond)", "r²SCAN+rVV10": -2.3, "HSE06-D3(BJ)": -2.11, "rev-vdW-DF2": -2.1, "RPBE": -1.04}], "agreement": {"margin": 0.03, "all methods but RPBE": {"on_each_member's_sign": {"agree": 2, "disagree": 0}, "on_each_pair's_order": {"agree": 1, "disagree": 0}}, "all methods": {"on_each_member's_sign": {"agree": 2, "disagree": 0}, "on_each_pair's_order": {"agree": 1, "disagree": 0}}, "HSE06-D3(BJ) against r²SCAN+rVV10": {"on_each_member's_sign": {"agree": 2, "disagree": 0}, "on_each_pair's_order": {"agree": 1, "disagree": 0}, "mean_difference": 0.185, "mean_absolute_difference_as_percent_of_the_mean_size": 9.7, "mean_absolute_difference_in_changes_between_members_as_percent_of_their_mean_size": 1.3}, "rev-vdW-DF2 against r²SCAN+rVV10": {"on_each_member's_sign": {"agree": 2, "disagree": 0}, "on_each_pair's_order": {"agree": 1, "disagree": 0}, "mean_difference": 0.175, "mean_absolute_difference_as_percent_of_the_mean_size": 9.2, "mean_absolute_difference_in_changes_between_members_as_percent_of_their_mean_size": 6.2}, "RPBE against r²SCAN+rVV10": {"on_each_member's_sign": {"agree": 2, "disagree": 0}, "on_each_pair's_order": {"agree": 1, "disagree": 0}, "mean_difference": 1.21, "mean_absolute_difference_as_percent_of_the_mean_size": 63.9, "mean_absolute_difference_in_changes_between_members_as_percent_of_their_mean_size": 11.2}}}]}